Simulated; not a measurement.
{"property": "XPS core-level shifts at a defect", "host": "4H-SiC", "formula": "SiC", "space_group": "P6_3mc", "defect": "S on a site of C", "symbol": "S_C(0)", "charge": 0, "series": ["Core-level shifts of S in 4H-SiC", "Core-level shifts of the host's atoms around a guest on a site of C in 4H-SiC"], "method": "Every value is calculated by DFT, and not measured, in the plane-wave PAW program VASP 6.6.1. The cell has 160 sites, on a lattice from r²SCAN in our DFT code, with one mean-value k-point, a cutoff of 410 eV and the PAW files C, S_GW and Si_GW. The start is the lowest state of this charge in an earlier search of many sites, shapes and spins, in r²SCAN and HSE06. Its relaxation is in the meta-GGA r²SCAN, as a closed shell. That state's bonds, charges and core levels are used to choose at most three atoms, within 5.5 Å of the defect. On that structure, r²SCAN, the screened hybrid HSE06 and the GGA PBEsol give each one's binding energy as the difference of two total energies (ΔSCF), without and with a whole core hole. Its electron leaves the cell, the valence electrons relax, and the atoms and the other core electrons are held. The hole has no spin, and there is no spin–orbit coupling. Such an energy holds a constant of the PAW file, so only its shift is given, from a reference in the same supercell. Our own code aligns each cell with the perfect one by its far atoms' core levels, and takes out the potential of a charged defect's images, as Kumagai and Oba's point charges (Phys. Rev. B 89, 195205) in the crystal's calculated static permittivity. Bader charges are from critic2, with the smooth valence density summed in the whole density's basins, so they can differ from all-electron ones. The warm-ups start from neutral atoms' density, which in a charged cell draws a harmless warning from VASP's mixer (BRMIX).", "definitions": "A positive shift is to a higher binding energy. It's that between two peaks of one sample, with one Fermi level, in the limit of few defects. A defect that moves the Fermi level also moves all the peaks together, which isn't counted. A charged defect's own potential is counted, with no screening by free carriers or by a nearby defect of the other sign. The initial-state part is from the Kohn–Sham core level in the ground state, and the screening part is the rest, which is negative where the electrons screen the hole better than at the reference. The final state is the one that an SCF with a closed shell reached, and there are no satellites, widths or intensities. Few atoms lie beside a dilute defect, so a shift doesn't show that its peak could be seen. A small v is a vacancy.", "lab_check": "This method missed its lab check, whose mark was a mean miss of 25%. On 36 shifts of a host's atom with one or two known bonds changed, r²SCAN's mean miss was 0.63 eV, or 56% of the measured shifts' mean size (59% in HSE06 and 52% in PBEsol). Of the 34 that were measured at 0.3 eV or more, it gave 33 the right sign and 1 almost no shift, but it gave the smaller shift of Si–H in silicon the wrong sign. All are lines of O, C, Si, Ge or As, so no metal's line was checked, and none was measured at a lone defect in a bulk crystal. They are of the same bond at a surface, at an interface or in a film, where its strain, screening and charge differ. Our shift was too large in 13 of the 14 where our defect was charged (mostly O–H), and too small in 15 of the 22 where it was neutral. On 6 shifts between two forms of a guest, mostly in heavily doped or implanted samples, r²SCAN's mean miss was 2.55 eV (89%), with every sign right. Most of that miss is from two shifts in SiO₂ between forms of opposite charge, which it made about 2.5 times too large.", "known_error": "In our tests in r²SCAN, a cell about twice as large moved 35 shifts at 16 charged defects by a mean 0.02 eV (1.5% of their mean size) and at most 0.08, and 12 shifts at 6 neutral ones by a mean 0.04 eV (6%) and at most 0.15, at a deep defect in silicon. A cutoff of 600 eV with harder PAW files for the light elements moved 20 shifts by a mean 0.01 eV (0.7%). Like atoms' core levels in the perfect cells differ by up to 0.04 eV, and mostly by under 0.01, so a shift of under 0.1 eV means little. Searching 61 defects again, with three times the random moves, found a lower state at 7 of their 183 stable charges (4%).", "notes": ["In our tests on a few gas molecules, the frozen core of this PAW file for S made S 2p shifts about 6% larger than all-electron ΔSCF's in PySCF.", "In our tests on a few gas molecules, the frozen core of this PAW file for Si made Si 2p shifts about 10% larger than all-electron ΔSCF's in PySCF with bonds to F or Cl, and about 20% with bonds to O."], "lines": [{"line": "S 2p", "atom": "S1", "which": "the defect's own S", "neighbours_in_r²SCAN": "4 Si at 2.16 to 2.49 Å", "Bader_charge_in_r²SCAN_e": -1.54, "against": "the line of S_C(+2) in the same crystal", "shift_eV": {"r²SCAN": -1.43, "HSE06": -1.45, "PBEsol": -1.37}, "agreement_between_methods": "The three methods agree on the sign. They span 0.08 eV, or 6% of their mean size.", "parts_in_r²SCAN_eV": {"initial_state": -1.42, "screening": -0.01}, "alignment_and_images_included_in_r²SCAN_eV": -0.64, "reference_sites_in_r²SCAN": [{"neighbours": "4 Si at 2.18 to 2.19 Å", "Bader_charge_e": -1.59}]}, {"line": "Si 2p", "atom": "Si5", "which": "the Si whose bonds the defect changes most, or one of several such, which is on or near a site of its own, 2.5 Å from the nearest part of the defect", "neighbours_in_r²SCAN": "3 C at 1.85 Å, 1 S at 2.49 Å and 3 Si at 2.51 to 2.53 Å", "Bader_charge_in_r²SCAN_e": 1.99, "against": "the line of Si on the same kind of site in the perfect crystal", "shift_eV": {"r²SCAN": -1.07, "HSE06": -1.14, "PBEsol": -0.91}, "shift_from_the_mean_line_of_all_its_sites_eV": {"r²SCAN": -1.09, "HSE06": -1.16, "PBEsol": -0.93}, "agreement_between_methods": "The three methods agree on the sign. They span 0.23 eV, or 22% of their mean size.", "parts_in_r²SCAN_eV": {"initial_state": -0.6, "screening": -0.47}, "alignment_and_images_included_in_r²SCAN_eV": 0.11, "reference_sites_in_r²SCAN": [{"is_this_atom's": true, "share": 0.5, "neighbours": "4 C at 1.88 to 1.89 Å", "Bader_charge_e": 2.74, "shift_from_the_mean_eV": -0.02}, {"share": 0.5, "neighbours": "4 C at 1.89 to 1.90 Å", "Bader_charge_e": 2.73, "shift_from_the_mean_eV": 0.02}]}, {"line": "C 1s", "atom": "C17", "which": "of the C at and around the defect, the one with the largest initial-state shift, which is on or near a site of its own, 3.2 Å from the nearest part of the defect", "neighbours_in_r²SCAN": "4 Si at 1.84 to 1.90 Å", "Bader_charge_in_r²SCAN_e": -2.73, "against": "the line of C on the same kind of site in the perfect crystal", "shift_eV": {"r²SCAN": 0.3, "HSE06": 0.31, "PBEsol": 0.27}, "shift_from_the_mean_line_of_all_its_sites_eV": {"r²SCAN": 0.28, "HSE06": 0.29, "PBEsol": 0.24}, "agreement_between_methods": "The three methods agree on the sign. They span 0.04 eV, or 14% of their mean size.", "parts_in_r²SCAN_eV": {"initial_state": 0.33, "screening": -0.03}, "alignment_and_images_included_in_r²SCAN_eV": 0.11, "reference_sites_in_r²SCAN": [{"is_this_atom's": true, "share": 0.5, "neighbours": "4 Si at 1.88 to 1.90 Å", "Bader_charge_e": -2.73, "shift_from_the_mean_eV": -0.03}, {"share": 0.5, "neighbours": "4 Si at 1.89 Å", "Bader_charge_e": -2.73, "shift_from_the_mean_eV": 0.03}]}], "structure_in_r²SCAN": {"shape": "One S lies on a 4-fold site of C, with 4 Si at 2.16 to 2.49 Å. Of the host's other atoms, these have drawn together: Si–Si from 3.08 to 2.51 Å, Si–Si from 3.08 to 2.51 Å and Si–Si from 3.08 to 2.53 Å. The site of C that holds S is of kind 1 of 2, which has 4 Si at 1.88 to 1.90 Å in the perfect crystal.", "largest_force_eV_per_Å": 0.02, "triplet_above_the_closed_shell_at_this_structure_and_k_point_eV": 0.76, "nearest_and_most_shifted_atoms": {"columns": "atom, x, y and z (Å from the defect's middle), Bader charge (e), and initial-state shift (eV; C 1s, S 2p and Si 2p) from its own site in the perfect crystal, or for one of the defect's own atoms from its reference", "rows": ["S1 0.000 0.000 0.000 -1.54 -1.42", "Si2 1.740 -1.079 0.680 +2.72 +0.60", "Si3 -1.746 -1.075 0.677 +2.72 +0.63", "Si4 -0.003 -0.067 -2.163 +2.71 +0.63", "Si5 -0.005 2.346 0.834 +1.99 -0.60", "C6 -0.002 1.682 2.561 -2.81 -0.13", "C7 -1.604 2.611 -0.065 -2.79 -0.09", "C8 1.594 2.619 -0.061 -2.79 -0.09", "C9 3.105 -0.068 -0.030 -2.73 +0.27", "C10 1.553 -0.966 2.511 -2.74 +0.23", "C11 -1.565 -0.970 2.508 -2.74 +0.28", "C12 -0.005 1.728 -2.590 -2.73 +0.23", "C13 -3.116 -0.073 -0.029 -2.73 +0.29", "C14 1.551 -0.964 -2.585 -2.73 +0.33", "C15 -1.561 -0.962 -2.581 -2.73 +0.32", "C16 1.552 -2.763 -0.031 -2.74 +0.28", "C17 -1.561 -2.765 -0.030 -2.73 +0.33"]}, "references": {"S_C(+2)": "One S lies on a 4-fold site of C, with 4 Si at 2.18 to 2.19 Å. The site of C that holds S is of kind 1 of 2, which has 4 Si at 1.88 to 1.90 Å in the perfect crystal."}, "primitive_cell_Å": ["3.0779 0.0000 0.0000", "-1.5390 2.6655 0.0000", "0.0000 0.0000 10.0772"], "supercell_matrix": [[0, 4, 0], [2, -1, -1], [-5, -2, 0]], "nearest_image_Å": 12.3}, "run_times": ["r²SCAN relaxation in VASP, with core levels and a triplet's single point, 2 runs (160 atoms): 292 to 425 s each on 16 vCPUs (AMD EPYC).", "r²SCAN relaxation of the perfect cell in VASP, with core levels and Bader charges (160 atoms): 369 s on 16 vCPUs (AMD EPYC).", "r²SCAN single point in VASP, and its Bader charges in critic2, 3 runs (160 atoms): 137 to 278 s each on 16 vCPUs (AMD EPYC).", "r²SCAN single points without a core hole and with each, in VASP, from a semilocal warm-up, 4 runs (160 atoms): 341 to 752 s each on 16 vCPUs (AMD EPYC).", "HSE06 single point without a core hole, in VASP, from a semilocal warm-up, 3 runs (160 atoms): 528 to 710 s each on 16 vCPUs (AMD EPYC, Intel Xeon).", "HSE06 single point with a core hole, in VASP, from a semilocal warm-up, 8 runs (160 atoms): 397 to 755 s each on 16 vCPUs (AMD EPYC, Intel Xeon).", "PBEsol single points without a core hole and with each, in VASP, from a semilocal warm-up, 4 runs (160 atoms): 191 to 324 s each on 16 vCPUs (AMD EPYC).", "PBEsol single point without a core hole, in VASP, from a semilocal warm-up (160 atoms): 72 s on 16 vCPUs (AMD EPYC)."]}